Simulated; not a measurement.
{"formula": "ScCoSi2", "space_group": "Cmcm", "property": "surface energy and work function", "of": {"face": "(0 2 1)", "termination": "Sc, with Si at 0.59 Å beneath it as cut"}, "method": {"name": "r²SCAN on a slab", "program": "dft", "known_error": "In our r²SCAN tests, work functions were 0.2 eV too low on average and up to 0.7 (37 faces of 16 crystals), and five elements' mean surface energies within 21% of measurement; compounds' are untested."}, "notes": ["The slab has no spin, so any moment that Co would take up at the face is left out.", "The surface stress is rough: in our test on one face of a metal, it went from 0.8 to 1.9 N/m with the mesh and the thickness.", "The cut breaks 27.0 Sc–Si (2.75 to 2.94 Å), 13.5 Sc–Co (2.83 Å), 6.7 Co–Si (2.32 Å) and 3.4 Sc–Sc (3.32 Å) bonds per nm², for the two new faces together.", "The slab is bare and stoichiometric. A learned potential (PET-OMat) chose its cut and starting positions, from which r²SCAN relaxed it. A reconstruction may have been missed, and no other thickness was tried.", "The remaining notes are on the crystal's structure and ground state.", "r²SCAN puts the magnetic metals Cr, Fe and Co too low in energy beside many of their compounds, so one that has been made can seem unstable, most of all where that element is among its competing phases."], "values": {"surface_energy_J_per_m2": 1.44, "work_function_eV": 3.54, "tensile_surface_stress_averaged_over_directions_N_per_m": 3.0, "outer_atoms_move_out_from_slab_middle_A": {"Sc": -0.06}}, "structure": {"cell": {"a": 3.857, "b": 9.289, "c": 6.122}, "sites": [["Sc", "4c", 0, 0.0698, 0.25], ["Co", "4c", 0, 0.7922, 0.25], ["Si", "8f", 0, 0.3584, 0.0522]], "relaxed_in": "r²SCAN", "starting_structure": "a guess, made by putting other elements into another crystal's structure, and relaxing or resizing it with learned potentials", "slab": {"atoms": 24, "thickness_A": 11.1, "surface_cell": {"a": 3.86, "b": 7.92, "gamma": 75.9}}}, "ground_state": {"method": "r²SCAN", "program": "dft", "energy_above_hull_meV_per_atom": 34, "magnetic_order": "none"}, "notes_on_the_results": {"notes": ["The remaining notes are on the crystal's structure and ground state.", "The crystal lies 34 meV per atom above another structure of this formula, one from our own calculations in space group P6_3/mmc."]}, "run_times": {"this_property": ["The learned potential PET-OMat, first guess at the structure, which DFT may not use (8 atoms): 8 s on 4 vCPUs (AMD EPYC).", "The learned potential PET-OMat, screening and relaxations of candidate slabs, 3 runs (at most 112 atoms): from 34 s (1 face) to 2.3 min (13 faces) on 16 vCPUs, summing to 3.5 min.", "r²SCAN relaxation in a fixed cell, 3 runs (24 atoms, cell with vacuum): from 36 s (60 k-points, 5 steps) to 68 s (50 k-points, 6 steps) on 16 vCPUs (Intel Xeon), summing to 2.4 min.", "r²SCAN single point, 6 runs: from 22 s (8 atoms, 2,475 k-points) to 53 s (24 atoms, 225 k-points, cell with vacuum) on 16 vCPUs (Intel Xeon), summing to 3.4 min.", "Together these used 2.5 vCPU-hours.", "These runs were for 3 cuts of its faces together."]}}